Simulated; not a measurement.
{"formula": "Sr2RhPt3Sb4", "space_group": "P-4m2", "property": "orbital make-up of the electronic states", "method": {"name": "r²SCAN, with Löwdin's projections of the states", "program": "our DFT code", "known_error": "In our tests on 61 crystals, our DFT code and VASP agreed within 0.05 eV on a centre and 1 point on a share nine times in ten, but another choice of orbitals often changes a share by 10 to 60% of itself, and typically moves a centre by 0.1 eV, or by 0.3 for an early metal's d and 0.7 for a metal's p."}, "notes": ["Our DFT code projects the states on free atoms' orbitals, made orthogonal by Löwdin's method, and our own script averages over energy, so counts and shares are approximate.", "A shell's centre is the mean energy of the middle 80% of its filled states, over all its element's atoms, and its marks are the means around their 10% and 90% points. Its count includes its share of the bonds, so a formally empty shell has one too.", "Energies are from the Fermi level, and states are counted down to −12 eV, or −17 for Sb 5s and Sb 5p. A shell may have gaps between its marks, so its centre is a mean and needn't be a level. Weight in a distant band can pull a mark far out, and the centre too.", "Densities of states are of both spins, and are converged to about 5%, except beside narrow peaks and in dips. Those at the Fermi level are averaged over about 0.1 eV, so beside a steep edge they take in its tail.", "The rest of the states lies in shells that aren't named, such as most elements' outer s, or in no orbital, as between the atoms. Most metals' empty p shells aren't projected on, so their neighbours' counts and shares take in part of that weight.", "The empty d shell of Sr is projected on for the shares, and not for the counts.", "The d shell of Sr is wide enough to take in part of the neighbours' states, so its weight at the Fermi level can be too high.", "These states are calculated without spin–orbit coupling, which would split Pt 5d and Sb 5p."], "values": {"filled_shells": {"Rh 4d": {"electrons_per_atom": 8.6, "centre_eV": -2.2, "lower_mark_eV": -4.1, "upper_mark_eV": -0.6}, "Pt 5d": {"electrons_per_atom": 9.2, "centre_eV": -3.73, "lower_mark_eV": -5.4, "upper_mark_eV": -1.8}, "Sb 5s": {"electrons_per_atom": 1.7, "centre_eV": -10.03, "lower_mark_eV": -11.7, "upper_mark_eV": -3.6}, "Sb 5p": {"electrons_per_atom": 3.6, "centre_eV": -3.91, "lower_mark_eV": -6.3, "upper_mark_eV": -0.8}}, "states_at_the_fermi_level_per_eV_per_atom": 0.57, "mean_states_per_eV_per_atom_in_ranges_from_the_fermi_level": {"−1.5 to 0 eV": 0.52, "−0.3 to 0 eV": 0.53, "0 to 0.3 eV": 0.55, "0 to 1.5 eV": 0.38}, "shares_at_the_fermi_level_percent": {"Sb 5p": 33, "Pt 5d": 20, "Rh 4d": 18, "Sr 4d": 14, "Sb 5s": 6, "the rest": 9}, "states_at_the_fermi_level_per_eV_per_atom_of_its_element": {"Sr 4d": 0.41, "Rh 4d": 1.04, "Pt 5d": 0.38, "Sb 5s": 0.084, "Sb 5p": 0.47}}, "structure": {"cell": {"a": 4.688, "c": 10.528}, "sites": [["Sr", "2g", 0, 0.5, 0.2437], ["Rh", "1a", 0, 0, 0], ["Pt", "1b", 0.5, 0.5, 0], ["Pt", "2g", 0, 0.5, 0.6261], ["Sb", "1c", 0.5, 0.5, 0.5], ["Sb", "1d", 0, 0, 0.5], ["Sb", "2g", 0, 0.5, 0.8779]], "relaxed_in": "r²SCAN", "starting_structure": "a calculated one from the Alexandria database"}, "ground_state": {"method": "r²SCAN", "program": "our DFT code", "energy_above_hull_meV_per_atom": 28, "magnetic_order": "none"}, "notes_on_the_results": {"notes": ["Within 1.5 eV of the Fermi level the density of states, per eV and atom and averaged over about 0.1 eV, is highest (0.65) at −0.60 eV. Within 1.5 eV of the Fermi level it is lowest (0.29) at +0.85 eV."]}, "run_times": {"this_property": ["Our DFT code, r²SCAN single point with density of states, 2 runs (10 atoms, 256 k-points, 1,372-point k-mesh for the density of states): 39 to 51 s each on 16 vCPUs (AMD EPYC).", "Of these, the runs added for the analysis of the shells (methods run: r²SCAN) used 10 vCPU-minutes.", "Of these, the runs added for the analysis of the Fermi level (methods run: r²SCAN) used 14 vCPU-minutes.", "A calculation may also rest on runs that weren't added for it."]}}